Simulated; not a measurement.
{"formula": "Y3Si6N11", "space_group": "P4bm", "property": "elastic stiffness", "method": {"name": "r²SCAN, from the stresses under strains of about 1% with the atoms relaxed, at 0 K", "program": "dft", "known_error": "In our tests of r²SCAN on semiconductors and insulators without moments, the bulk modulus was typically 6% from the measured one (167 crystals), and the shear modulus 4%, mostly too high (57)."}, "notes": ["The constants are the independent ones, in Voigt's notation, with x along a and y in the plane of a and b.", "The first three moduli are a polycrystal's, as Hill's means of Reuss's and Voigt's bounds, and they give the sound speeds and the Debye temperature. The hydrostatic bulk modulus is a single crystal's, in the limit of zero pressure. The minimum conductivity is Cahill's estimate of what vibrations alone would carry in the same solid fully disordered, at high temperature, and isn't the crystal's.", "An elastically stable crystal can still have unstable vibrations.", "The remaining notes are on the crystal's structure and ground state.", "The gap in r²SCAN is typically 20 to 30% too narrow, by our tests."], "values": {"bulk_modulus_GPa": 153, "shear_modulus_GPa": 102, "young_modulus_GPa": 251, "poisson_ratio": 0.23, "elastically_stable": true, "elastic_constants_GPa": {"C11": 273, "C12": 140, "C13": 55.8, "C33": 327, "C44": 91.4, "C66": 143}, "density_g_per_cm3": 4.12, "hydrostatic_bulk_modulus_GPa": 153, "bulk_modulus_bounds_GPa": [153, 153], "shear_modulus_bounds_GPa": [98.0, 106], "universal_anisotropy_index": 0.44, "bulk_over_shear_modulus": 1.5, "young_moduli_along_x_y_z_GPa": [199, 199, 312], "linear_compressibilities_along_x_y_z_per_TPa": [2.1, 2.1, 2.34], "longitudinal_sound_speed_km_per_s": 8.38, "transverse_sound_speed_km_per_s": 4.98, "mean_sound_speed_km_per_s": 5.52, "debye_temperature_K": 720, "minimum_lattice_thermal_conductivity_W_per_m_K": 2.0}, "structure": {"cell": {"a": 9.9, "c": 4.85}, "sites": [["Y", "2a", 0, 0, 0], ["Y", "4c", 0.1826, 0.6826, 0.0128], ["Si", "4c", 0.3809, 0.8809, 0.07], ["Si", "8d", 0.0798, 0.2083, 0.5579], ["N", "2b", 0.5, 0, 0.1012], ["N", "4c", 0.3476, 0.8476, 0.7218], ["N", "8d", 0.0791, 0.2235, 0.2036], ["N", "8d", 0.0793, 0.8189, 0.6799]], "relaxed_in": "r²SCAN", "starting_structure": "a calculated one from the Materials Project"}, "ground_state": {"method": "r²SCAN", "program": "dft", "energy_above_hull_meV_per_atom": 0, "magnetic_order": "none"}, "run_times": {"this_property": ["r²SCAN relaxation in a fixed cell for the elastic constants, 5 runs (40 atoms, 54 k-points): from 35 s (2 steps) to 3.6 min (5 steps) on 4 vCPUs, summing to 11 min."]}}